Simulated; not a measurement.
{"formula": "Ti4Ga5Al", "space_group": "P4/m", "property": "relaxed structure and formation energy", "method": {"name": "r²SCAN", "program": "dft", "known_error": "On alloys and other crystals with few anions or none in our tests, it missed measured formation enthalpies by 0.05 eV per atom and volumes by 1.5% on average. Its competing phases and elements may have used any of our builds. Put on one zero, their energies agreed within 0.13 meV per atom in nine of ten, but about one magnetic run in fifty ended in another state."}, "notes": ["A learned potential took the relaxation's first steps, and DFT finished it. No distortion of lower symmetry was looked for, except any that an order of spins or orbitals brings, so the crystal may be unstable against one.", "The hull is built from a list of measured and predicted phases of these elements, in the same method. Most of those were relaxed by a learned potential and then loosely by DFT, which in a few left the potential's cell as it was.", "In our tests the cohesive energies of 22 transition metals missed by 0.4 eV per atom on average, and a compound carries its elements' errors in proportion.", "The states at the Fermi level are averaged over about 0.1 eV.", "A label such as Ga1 counts that element's sites, in the structure's order.", "The formation energy is relative to ω-Ti (lower in r²SCAN than its usual form), α-Ga and fcc Al.", "Our list of phases has no other structure of this formula, so none was compared."], "values": {"formation_energy_eV_per_atom": -0.505, "energy_above_hull_meV_per_atom": 0, "cohesive_energy_eV_per_atom": 4.16, "band_gap_eV": 0.0, "states_at_fermi_level_per_eV_per_atom": 0.52, "unenhanced_sommerfeld_coefficient_mJ_per_K2_per_mol_of_atoms": 1.22, "density_g_per_cm3": 6.04, "volume_Å3_per_atom": 15.59, "magnetic_order": "none", "dimensions_of_bonding": 3, "is_polar": false, "nearest_neighbours_Å": {"Ga–Ga": 2.62, "Ti–Ga": 2.63, "Ga–Al": 2.7}, "neighbours": {"Ti": "7 Ga at 2.63 to 2.83 Å, 2 Al at 2.87 Å and 3 Ti (1 at 2.91 and 2 at 2.92 Å) [cuboctahedron]", "Ga1": "4 Ti at 2.63 Å and 8 Ga at 2.90 Å [cuboctahedron]", "Ga2": "5 Ga (1 at 2.62, 2 at 2.90 and 2 at 2.97 Å), 1 Al at 2.70 Å and 6 Ti (2 at 2.71, 2 at 2.77 and 2 at 2.83 Å) [cuboctahedron]", "Al": "4 Ga at 2.70 Å and 8 Ti at 2.87 Å [cuboctahedron]"}, "lowest_mixture_of_other_formulas": [{"formula": "Ti2Ga3", "space_group": "P4/m", "share_of_atoms": 0.75, "formation_energy_eV_per_atom": -0.507, "structure_is_from": "the Materials Project"}, {"formula": "TiAl2", "space_group": "I4_1/amd", "share_of_atoms": 0.15, "formation_energy_eV_per_atom": -0.471, "structure_is_from": "the Materials Project"}, {"formula": "TiGa", "space_group": "P4/mmm", "share_of_atoms": 0.1, "formation_energy_eV_per_atom": -0.527, "structure_is_from": "the Materials Project"}], "energy_above_that_mixture_meV_per_atom": -2}, "structure": {"cell": {"a": 6.243, "c": 4}, "sites": [["Ti", "4j", 0.1952, 0.3725, 0], ["Ga", "1a", 0, 0, 0], ["Ga", "4k", 0.1068, 0.681, 0.5], ["Al", "1d", 0.5, 0.5, 0.5]], "relaxed_in": "r²SCAN", "before_relaxation": {"source": "a calculated one, made by putting other elements into a structure from the Materials Project or the Crystallography Open Database and relaxing it with the learned potential PET-OMat", "space_group": "P4/m", "cell": {"a": 6.299, "c": 4.019}, "sites": [["Ti", "4j", 0.1961, 0.3733, 0], ["Ga", "1a", 0, 0, 0], ["Ga", "4k", 0.1058, 0.6828, 0.5], ["Al", "1d", 0.5, 0.5, 0.5]]}}, "notes_on_the_results": {"notes": ["The relaxed crystal is itself among the listed phases, one from OQMD.", "No lower state came from starting with parallel or opposed spins."]}, "run_times": {"relaxation_and_ground_state": ["The learned potential PET-MAD, first guess at the structure, which DFT may not use (10 atoms): 18 s on 4 vCPUs (Intel Xeon).", "r²SCAN single point, 6 runs (10 atoms): from 7 s (192 k-points, light settings) to 15 s (576 k-points) on 4 vCPUs (AMD EPYC), summing to 68 s.", "r²SCAN single point, 5 runs (spin-polarised, light settings): from 7 s (20 atoms, 96 k-points) to 10 s (10 atoms, 192 k-points) on 16 vCPUs (AMD EPYC), summing to 41 s.", "r²SCAN relaxation (10 atoms, 250 k-points, 5 steps): 8 s on 16 vCPUs (AMD EPYC).", "r²SCAN single point with band energies (10 atoms, 300 k-points, bands at 211 k-points): 9 s on 16 vCPUs (AMD EPYC).", "Together these used 21 vCPU-minutes."]}}